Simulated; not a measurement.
{"formula": "Sr2VO(AsO4)2", "space_group": "Cc", "property": "band gap and magnetic moments under pressure", "method": {"name": "r²SCAN+U (U = 1 eV on V), from cells of slightly less and more volume with the shape and atoms relaxed, at 0 K", "program": "dft", "known_error": "In our tests of r²SCAN on nine mostly stiff crystals without moments, the gap's dE/d ln V was on average 1.0 eV from the measured one and its dE/dP 7 meV per GPa, though a soft crystal's error per GPa can be many times that, and those tests say nothing of a magnet's slopes."}, "notes": ["The remaining notes are on the crystal's structure and ground state.", "r²SCAN+U can choose the wrong magnetic order, or give one to a crystal that really has none.", "A U can give moments to a compound with one d electron that really has none, as it does the metal SrVO₃, and VO₂, whose ions really pair."], "caution": "The crystal's structure or ground state is in some doubt; see the notes after the results.", "structure": {"cell": {"a": 7.52, "b": 16.302, "c": 6.883, "beta": 120.27}, "sites": [["Sr", "4a", 0, 0.0447, 0], ["Sr", "4a", 0.0018, 0.3756, 0.4964], ["V", "4a", 0.2239, 0.2447, 0.2221], ["As", "4a", 0.0022, 0.4224, 0], ["As", "4a", 0.002, 0.1623, 0.5014], ["O", "4a", 0.1134, 0.1023, 0.7305], ["O", "4a", 0.1415, 0.3606, 0.2302], ["O", "4a", 0.172, 0.2258, 0.48], ["O", "4a", 0.1715, 0.4812, 0.9773], ["O", "4a", 0.3292, 0.0219, 0.5242], ["O", "4a", 0.3383, 0.2702, 0.0203], ["O", "4a", 0.37, 0.1386, 0.2675], ["O", "4a", 0.3865, 0.3983, 0.774], ["O", "4a", 0.5036, 0.2871, 0.5095]], "relaxed_in": "r²SCAN+U (U = 1 eV on V)", "starting_structure": "a calculated one from the Materials Project"}, "values": {"gap_slope_with_pressure_meV_per_GPa": -46.2, "gap_slope_with_log_volume_eV": 4.25, "least_direct_gap_slope_with_log_volume_eV": 4.23, "log_moment_slope_with_log_volume": 0.27, "hydrostatic_bulk_modulus_GPa": 91.9}, "ground_state": {"method": "r²SCAN+U", "program": "dft", "energy_above_hull_meV_per_atom": 0, "band_gap_eV": 1.63, "magnetic_order": "ferromagnetic", "kind_of_order_is_decided_in_this_method": false}, "notes_on_the_results": {"notes": ["With 2% less and more volume (steps of 0.02 in ln V), and the shape and atoms relaxed, in the same magnetic order, the pressure changes by +1.94 and −1.74 GPa, which is a bulk modulus of 91.9 GPa. Each 1% of volume changes a by 0.20%, b by 0.23% and c by 0.45%, and the angles too.", "The r²SCAN+U gap changes by −85 meV when squeezed and by +85 meV when stretched, so dE/d ln V is 4.25 eV and dE/dP is −46.2 meV per GPa.", "The gap stays direct, so the least direct gap has nearly the same slope.", "The integral of the spin density's size, which is 0.09 μB per atom, changes by −0.55% when squeezed and by +0.53% when stretched, so d ln m/d ln V is 0.27. The net moment doesn't change.", "The remaining notes are on the crystal's structure and ground state.", "The magnetic order is undecided, since the lowest states are too close to rank with confidence.", "The gap depends on the order: in r²SCAN+U and on the same k-points, another state, with opposed spins and no net moment, has a gap that is 0.09 eV wider."]}, "run_times": {"this_property": ["r²SCAN+U relaxation in a fixed cell, 7 runs (28 atoms, 120 k-points, spin-polarised): from 96 s (3 steps) to 3.0 min (6 steps) on 16 vCPUs (AMD EPYC), summing to 17 min.", "r²SCAN+U single point with band energies, 3 runs (28 atoms, 120 k-points, spin-polarised): from 58 s (bands at 49 k-points) to 71 s (bands at 50 k-points) on 16 vCPUs (AMD EPYC), summing to 3.2 min.", "Together these used 5.3 vCPU-hours."]}}